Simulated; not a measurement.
{"property": "capture of carriers at a defect's level", "host": "In₀.₅Ga₀.₅As, with In and Ga in alternate (001) planes (the real alloy is mostly random)", "formula": "InGaAs2", "space_group": "P-4m2", "defect": "Pd on a site of Ga", "symbol": "Pd_Ga", "level": "(0/-1)", "series": ["Capture at the levels of Pd_Ga in In₀.₅Ga₀.₅As, with In and Ga in alternate (001) planes (the real alloy is mostly random)", "Capture at the (0/-1) level of Pd_Ga in In₀.₅Ga₀.₅As, with In and Ga in alternate (001) planes (the real alloy is mostly random), alone and with a neighbouring defect", "Capture at the (0/-1) level of defects on a site of Ga in In₀.₅Ga₀.₅As, with In and Ga in alternate (001) planes (the real alloy is mostly random)", "Capture at the (0/-1) level of Pd on a cation's site, in several hosts"], "method": "Every value is calculated by DFT, and not measured, in our plane-wave PAW DFT code. Each is under its method's name: the screened hybrid HSE06; DD-r²SCAN, which is r²SCAN with a share of 1/ε∞ = 0.086 of unscreened exact exchange; the middle-range hybrid HISS; or plain r²SCAN, whose gap is too narrow. The cell has 216 sites, on r²SCAN's lattice, with one mean-value k-point and smooth cutoffs centred on 360 eV (HSE06 and HISS) and 390 eV (DD-r²SCAN and r²SCAN). The defect's runs and the band edges take large frozen cores for As. Each charge's start came from a search of many sites, shapes and spins in r²SCAN and HSE06. HSE06 relaxed those starts. To find two states that a downhill path joins, one charge's structure is then given the other charge and relaxed. Each method relaxed both states at those spins, and followed each along the line through the minima, with closed shells kept unpolarised. Lower electronic states were searched for at both minima's structures, and not at the other points. The points take a looser SCF tolerance than the default, which moved a test's energy by under 0.2 meV. Where the carrier leaves its orbital on the defect, the difference of the two curves is extended as a straight line. Levels have Kumagai and Oba's correction (Phys. Rev. B 89, 195205), and count from that method's own band edges. The ions beyond the cell are added, as a second vibration that a point charge displaces, to the relaxation energies, Huang–Rhys factors, light, barriers and cross-sections. Cross-sections follow Alkauskas, Yan and Van de Walle (Phys. Rev. B 90, 075202), on each method's anharmonic curves. All take HSE06's electron–phonon coupling with the bands within 26 meV of the edge, uncorrected for the cell's charge, and a point charge's Sommerfeld factor at HSE06's harmonic mean mass. That analysis is by our own code. There is no spin–orbit coupling, dispersion term, vibrational entropy or narrowing of the gap by vibrations.", "lab_check": {"result": "This kind missed most of the marks that were set before it was compared with measurements. Only its levels passed. The figures are HSE06's, mostly for Si, Ge and GaN, and no gate oxide or silicon nitride was checked.", "levels": "Passed in HSE06 and DD-r²SCAN, and missed in the other two. 55 of 57 were found, and missed by 0.13 eV on average (10% of the gap), and by up to 0.67. DD-r²SCAN's missed by 0.13, HISS's by 0.18 and r²SCAN's by 0.28. Differences within a host missed by 0.14 eV, which is 90% of their mean size, though those over 0.2 eV had the right sign in 93% of pairs. The only three in oxides (Ga₂O₃ and ZnO) were all about 0.4 eV too shallow (34 to 71% of their depth). HSE06's gaps of GaN and AlN are 8% too narrow, and the other hybrids' 5 to 16% too wide. Oxides' gaps may be further off.", "relaxation_energies": "Missed. 20 were too large by 0.17 eV on average (53% of the measured mean), as an offset and not a factor, and the other hybrids' were larger still. In GaN about 0.07 eV of that comes from how the measured ones are defined. Changes within a host were good to 28%, and those over 0.1 eV had the right sign in 96% of pairs. Ten phonon energies were 37% too low, largely as they leave out the ions beyond the cell.", "light": "Missed. All 16 energies were too low, by 0.45 eV on average (17%; DD-r²SCAN's missed by 12% and HISS's by 11%) and by up to 1.3 in ZnO, though changes over 0.2 eV within a host all had the right sign. Ten widths in GaN were within 11% on average, but their order was unreliable.", "cross_sections": "Missed badly. 30 of 44 got a value. The 16 that release under three times their relaxation energy were off by a median factor of 10, and by up to 10⁵. The other 14 were off by a median factor of about 6,000, and by up to 10¹⁰ or more, nearly all too low, as were all 7 at attractive centres.", "barriers": "Missed. The cross-sections' own had a value for only 11, which missed by 0.02 eV on average, or as much as their size. Of the 16 classical barriers on the curves, 8 were under 0.1 eV, and the rest were 0.12 to 2.3 eV. So a high barrier or a small cross-section here doesn't show that the real capture is slow."}, "known_error": "A random sample, of 69 levels of 25 defects, was repeated in HSE06 in a cell about twice as large, at one k-point. In gaps over 2 eV the levels moved by 0.3% of the gap on average, the relaxation energies by 1.5% of their mean and the barriers by 5% of theirs. In narrower gaps those were 1.3%, 7% and 27%, the last mostly in a few cases. Cross-sections typically moved under twofold, but at worst by over 10⁵ (in Ge). By the later, fuller set of those repeats, about one in nine distances between the minima, and one in seven Huang–Rhys factors, moved by 10% or more. Searching 26 crossings in all coordinates changed their barriers by about 20% of their mean, and lowered 5 by over 0.1 eV. In a small cell, VASP's HSE06 repeated 172 sums of the two relaxation energies to 0.3% of their mean in the wider gaps, and to 0.5% in the narrower. In one more it ended in another electronic state, and was 55% higher. A barrier that rests on an extended curve is rough. Searching 47 defects again, with three times the random moves, found a state that was over 0.1 eV lower at 5 of their 154 stable charges (3%), all in oxides.", "definitions": "Q is the mass-weighted distance along the straight line from the higher charge's minimum (x = 0) to the lower's (x = 1). A charge's relaxation energy is its energy at the other's structure above its own minimum. Its phonon energy is from the cell's curvature along Q about that minimum, and its Huang–Rhys factor counts the phonons in its relaxation. A barrier on the curves is the least classical energy at which the two states meet, with the carrier at its band's edge. Tunnelling or a crossing off the line can make a real activation energy far lower, and a repulsive centre's field adds to it. Marcus's is (released − λ)²/4λ, for the mean relaxation energy λ, where the two are within twofold. A capture is inverted if it releases more than the final charge's relaxation energy. Light's energies are vertical ones, between the level and that band's edge. They're given where they lie in the gap and both charges keep the carrier on the defect, and don't show that it glows. A width is at half height, for a Gaussian. It takes one vibration along the line for all those in the cell, and so is narrower than they would give wherever soft and stiff ones both take part. A cross-section is for direct capture by many phonons alone, into one final structure, and is the coefficient over √(3kT/m), with the density-of-states mass. It leaves out capture through excited or hydrogen-like states, other vibrations, Auger capture and light, so a real one can be far larger. The carrier is taken to be in its band, though many oxides trap holes by themselves. A host's atom between the sites, with an empty site beside it, has sometimes just swung aside by about 1 Å, with its bonds whole. A small v is a vacancy.", "notes_with_values_in_HSE06_unless_they_name_another_method": ["Some of these results are doubtful; see the notes after them."], "band_gap_eV": {"HSE06": 0.63, "DD-r²SCAN": 0.65, "HISS": 0.95, "r²SCAN": 0.3}, "level_above_valence_band_eV": {"HSE06": 0.38, "DD-r²SCAN": 0.44, "HISS": 0.44, "r²SCAN": 0.31}, "distance_between_the_minima_u½Å": {"HSE06": 4.12, "DD-r²SCAN": 3.83, "HISS": 4.06, "r²SCAN": 3.53}, "longest_move_of_an_atom_Å": {"HSE06": 0.25, "DD-r²SCAN": 0.23, "HISS": 0.25, "r²SCAN": 0.21}, "part_of_each_relaxation_energy_from_ions_beyond_the_cell_eV": 0.02, "states": [{"charge": 0, "net_spin_μB": 1, "structure_in_HSE06": "One Pd lies on a 4-fold site of Ga, with 4 As at 2.42 to 2.50 Å.", "relaxation_energy_eV": {"HSE06": 0.15, "DD-r²SCAN": 0.14, "HISS": 0.18, "r²SCAN": 0.11}, "phonon_energy_meV": {"HSE06": 9, "DD-r²SCAN": 9, "HISS": 10, "r²SCAN": 8}, "Huang_Rhys_factor": {"HSE06": 16.0, "DD-r²SCAN": 14.0, "HISS": 18.0, "r²SCAN": 12.0}}, {"charge": -1, "net_spin_μB": 0, "structure_in_HSE06": "One Pd lies on a 4-fold site of Ga, with 4 As at 2.45 to 2.47 Å.", "relaxation_energy_eV": {"HSE06": 0.12, "DD-r²SCAN": 0.12, "HISS": 0.14, "r²SCAN": 0.1}, "phonon_energy_meV": {"HSE06": 8, "DD-r²SCAN": 8, "HISS": 8, "r²SCAN": 8}, "Huang_Rhys_factor": {"HSE06": 14.0, "DD-r²SCAN": 13.0, "HISS": 15.0, "r²SCAN": 11.0}}], "electron_capture": {"reaction": "Pd_Ga(0) + e⁻ → Pd_Ga(-1)", "centre": "neutral", "energy_released_eV": {"HSE06": 0.25, "DD-r²SCAN": 0.22, "HISS": 0.51, "r²SCAN": -0.01}, "barrier_on_the_curves_eV": {"HSE06": 0.06, "DD-r²SCAN": 0.03, "HISS": 0.76, "r²SCAN": 0.03}, "Marcus's_barrier_eV": {"HSE06": 0.02, "DD-r²SCAN": 0.01, "HISS": 0.19, "r²SCAN": 0.03}, "emitted_light_eV": {"HSE06": 0.13, "DD-r²SCAN": 0.1, "HISS": 0.37}, "its_width_at_0_K_eV": {"HSE06": 0.08, "HISS": 0.09}, "absorbed_light_that_frees_the_carrier_eV": {"HSE06": 0.4, "DD-r²SCAN": 0.35, "HISS": 0.69, "r²SCAN": 0.1}, "doubts_on_the_cross_section": "The coupling along the line is very weak, as it is where symmetry forbids it, so other vibrations, or a band just past the edge, may carry the capture.", "direct_multiphonon_cross_section_at_300_K_cm²": {"HSE06": 5.9e-21, "DD-r²SCAN": 1.2e-20, "HISS": "under 1e-24", "r²SCAN": 1.2e-21}, "in_HSE06": {"coupling_eV_per_u½Å": 0.0, "coupling_taken_at": "Pd_Ga(-1)", "Sommerfeld_factor_at_300_K": 1.0, "coefficient_at_300_K_cm³_per_s": 3.5e-13, "cross_section_cm²": {"150 K": 2.8e-21, "450 K": 8e-21}, "its_activation_energy_near_300_K_eV": 0.02}}, "hole_capture": {"reaction": "Pd_Ga(-1) + h⁺ → Pd_Ga(0)", "centre": "attractive", "energy_released_eV": {"HSE06": 0.38, "DD-r²SCAN": 0.44, "HISS": 0.44, "r²SCAN": 0.31}, "barrier_rests_on_an_extended_curve_in": "HSE06, DD-r²SCAN, HISS and r²SCAN", "barrier_on_the_curves_eV": {"HSE06": 0.1, "DD-r²SCAN": 0.2, "HISS": 0.1, "r²SCAN": 0.11}, "Marcus's_barrier_eV": {"HSE06": 0.11, "DD-r²SCAN": 0.18, "HISS": 0.12, "r²SCAN": 0.1}, "emitted_light_eV": {"HSE06": 0.23, "DD-r²SCAN": 0.3, "HISS": 0.25, "r²SCAN": 0.2}, "its_width_at_0_K_eV": {"HSE06": 0.09, "DD-r²SCAN": 0.09, "HISS": 0.1, "r²SCAN": 0.08}, "absorbed_light_that_frees_the_carrier_eV": {"HSE06": 0.5, "DD-r²SCAN": 0.55, "HISS": 0.58}, "direct_multiphonon_cross_section_at_300_K_cm²": {"HSE06": 1.4e-14, "DD-r²SCAN": 7.9e-16, "HISS": 1.3e-14, "r²SCAN": 1.3e-14}, "its_range_among_the_hybrids_in_decades": 1.2, "in_HSE06": {"coupling_eV_per_u½Å": 0.015, "coupling_taken_at": "Pd_Ga(0)", "Sommerfeld_factor_at_300_K": 3.6, "coefficient_at_300_K_cm³_per_s": 2.4e-07, "cross_section_cm²": {"150 K": 2.6e-15, "450 K": 2.5e-14}, "its_activation_energy_near_300_K_eV": 0.05}}, "agreement_between_methods": {"the_level_lies": {"in the gap's upper half": "HSE06 and DD-r²SCAN", "in the gap's lower half": "HISS", "outside the gap": "r²SCAN"}, "the_lower_barrier_on_the_curves_is": {"neither, within 0.05 eV or both too high": "HSE06", "the electron's": "DD-r²SCAN and r²SCAN", "the hole's": "HISS"}, "the_electron's_capture_is": {"inverted": "HSE06, DD-r²SCAN and HISS", "not inverted": "r²SCAN"}, "the_hole's_capture_is": {"inverted": "HSE06, DD-r²SCAN, HISS and r²SCAN"}, "range_of_λ_among_the_hybrids_as_percent_of_its_mean": 23}, "atoms_in_HSE06": {"orbital_that_takes_the_carrier": "By Löwdin's projections at x = 0.5 and one k-point, which can make like atoms differ, it has 18% on Pd1 (mostly d), 15% on As4 (mostly p) and 15% on As3 (mostly p), and 13% on the half of the atoms that is furthest from the defect.", "bonds_and_near_distances_that_change_most_Å_from_0_to_-1": ["As3–Ga2 2.476 → 2.423", "Ga1–As4 2.476 → 2.423", "As4–Pd1 2.496 → 2.452", "As3–Pd1 2.496 → 2.453", "As2–Pd1 2.432 → 2.474", "As1–Pd1 2.416 → 2.451"], "columns": "atom | place at x = 0, in Å from the defect's middle | move to x = 1, in Å | moments at x = 0 and 1, in μB | Bader charges likewise", "nearest_atoms": ["Pd1 | 0.00 0.00 0.00 | 0.00 0.00 -0.25 | 0.25 0.00 | -0.12 -0.15", "As1 | 0.00 -2.21 0.98 | 0.00 0.07 -0.03 | 0.03 0.00 | -0.59 -0.59", "As2 | 0.00 2.22 1.00 | 0.00 -0.07 -0.03 | 0.04 0.00 | -0.63 -0.63", "As3 | -2.04 0.00 -1.44 | -0.13 0.00 0.04 | 0.14 0.00 | -0.56 -0.61", "As4 | 2.04 0.00 -1.44 | 0.13 0.00 0.04 | 0.14 0.00 | -0.56 -0.61", "Ga1 | 4.18 0.01 -0.20 | 0.10 0.00 -0.02 | 0.03 0.00 | 0.80 0.81", "Ga2 | -4.18 0.01 -0.20 | -0.10 0.00 -0.02 | 0.03 0.00 | 0.81 0.81"]}, "curves_in_HSE06": {"columns": "x | Q in u½Å | the cell's energy in eV above its own minimum, of Pd_Ga(0) | of Pd_Ga(-1). Brackets mark a point that the curve leaves out, as one charge's electrons are changing their state there or before it, and a dash one that wasn't obtained.", "points": ["-3.70 | -15.24 | 2.557 | 2.942", "-2.71 | -11.15 | 1.390 | 1.705", "-1.82 | -7.51 | 0.617 | 0.911", "-0.97 | -3.98 | 0.163 | 0.412", "0.00 | 0.00 | 0.000 | 0.106", "0.25 | 1.03 | 0.010 | 0.061", "0.50 | 2.06 | 0.037 | 0.028", "0.75 | 3.09 | 0.080 | 0.007", "1.00 | 4.12 | 0.135 | 0.000", "2.12 | 8.71 | (0.409) | 0.184", "2.95 | 12.13 | – | 0.650", "3.73 | 15.34 | – | 1.416", "4.56 | 18.77 | – | 2.587"]}, "repeats": {"HSE06_in_64_sites_at_one_k_point": {"level_above_valence_band_eV": 0.49, "distance_u½Å": 4.18, "relaxation_energies_eV": [0.17, 0.13], "barriers_eV": {"electron": 0.0, "hole": 0.19}}, "HSE06_in_408_sites_at_one_k_point": {"level_above_valence_band_eV": 0.33, "distance_u½Å": 4.19, "relaxation_energies_eV": [0.15, 0.13], "barriers_eV": {"electron": 0.12, "hole": 0.05}}}, "host_crystal": {"primitive_cell_Å": ["4.1530 0.0000 0.0000", "0.0000 4.1530 0.0000", "0.0000 0.0000 5.9224"], "supercell_matrix": [[3, -3, 0], [3, 3, 0], [0, 0, 3]], "nearest_image_Å": 17.6, "means_over_directions_in_HSE06": {"optical_permittivity": 11.64, "static_permittivity": 14.2, "mean_longitudinal_optical_phonon_meV": 32}, "masses_of_one_band_and_valley_in_HSE06": {"electron": {"density_of_states": 0.037, "harmonic_mean": 0.037}, "hole": {"density_of_states": 0.45, "harmonic_mean": 0.088}}}, "notes_on_the_results": {"notes_with_values_in_HSE06_unless_they_name_another_method": ["In r²SCAN the level lies outside the gap, so one of the two charges would give up its carrier to a band.", "In this host bonds that should be equal can come out slightly unequal. "]}, "run_times": ["HSE06 relaxation and search for lower electronic states in our DFT code, 3 runs (216 atoms): 48 to 49 s each on one H100.", "HSE06 in our DFT code: both charges' relaxations, the points of both curves, and the searches for lower electronic states, 3 runs (64 to 408 atoms): 94 to 1,921 s each on one H100.", "HSE06 relaxation of the perfect supercell, and band edges in the primitive cell, in our DFT code, 3 runs (64 to 408 atoms): 11 to 31 s each on one H100.", "HSE06 electron–phonon couplings with the band edges in our DFT code, 2 runs (216 to 408 atoms): 301 to 440 s each on one H100.", "DD-r²SCAN in our DFT code: both charges' relaxations, the points of both curves, and the searches for lower electronic states (216 atoms): 601 s on one H100.", "DD-r²SCAN relaxation of the perfect supercell, and band edges in the primitive cell, in our DFT code (216 atoms): 17 s on one H100.", "HISS in our DFT code: both charges' relaxations, the points of both curves, and the searches for lower electronic states (216 atoms): 518 s on one H100.", "HISS relaxation of the perfect supercell, and band edges in the primitive cell, in our DFT code (216 atoms): 32 s on one H100.", "r²SCAN in our DFT code: both charges' relaxations, the points of both curves, and the searches for lower electronic states (216 atoms): 2,511 s on 32 vCPUs (Intel Xeon).", "r²SCAN relaxation of the perfect supercell, and band edges in the primitive cell, in our DFT code (216 atoms): 42 s on 32 vCPUs (AMD EPYC)."]}